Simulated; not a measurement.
{"formula": "AlTaVO6", "space_group": "P4_2nm", "property": "relaxed structure and formation energy", "method": {"name": "r²SCAN+U (U = 1 eV on V)", "program": "dft", "known_error": "On oxides and halides with a U in our tests, it missed measured formation enthalpies by 0.03 eV per atom and volumes by 1% on average. Its competing phases and elements may have used any of our builds. Put on one zero, their energies agreed within 0.13 meV per atom in nine of ten, but about one magnetic run in fifty ended in another state."}, "notes": ["A learned potential took the relaxation's first steps, and DFT finished it. No distortion of lower symmetry was looked for, except any that an order of spins or orbitals brings, so the crystal may be unstable against one.", "The values with spin–orbit coupling rest on a further run, with no atom moved and the spins started along c. All the others leave it out.", "The hull is built from a list of measured and predicted phases of these elements, in the same method. Most of those were relaxed by a learned potential and then loosely by DFT, which in a few left the potential's cell as it was.", "The energies of the metals with a U, and of O₂, F₂ and Cl₂, each have a shift that is fitted to measured formation enthalpies.", "A label such as O1 counts that element's sites, in the structure's order.", "The formation energy is relative to fcc Al, bcc Ta, V's fitted energy and O₂'s fitted energy.", "Our list of phases has no other structure of this formula, so none was compared.", "In our tests on six oxides and oxyhalides of Ti or V with one d electron, the gap in r²SCAN with a U was 0.1 to 0.7 eV too narrow in three, but about 0.8 too wide in the three whose measured gaps are only 0.1 to 0.2 eV.", "r²SCAN+U can choose the wrong magnetic order, or give one to a crystal that really has none.", "A U can give moments to a compound with one d electron that really has none, as it does the metal SrVO₃, and VO₂, whose ions really pair."], "caution": "Some of these results are doubtful; see the notes after them.", "values": {"formation_energy_eV_per_atom": -3.003, "energy_above_hull_meV_per_atom": 24, "band_gap_eV": 1.54, "gap_is_direct": false, "least_direct_gap_eV": 1.57, "density_g_per_cm3": 6.48, "volume_Å3_per_atom": 10.11, "magnetic_order": "antiferromagnetic", "kind_of_order_is_decided_in_this_method": true, "net_moment_μB_per_formula_unit": 0.0, "formation_energy_with_spin_orbit_eV_per_atom": -3.002, "band_gap_with_spin_orbit_eV": 1.53, "dimensions_of_bonding": 3, "is_polar": true, "nearest_neighbours_Å": {"Al–O": 1.9, "V–O": 1.91, "Ta–O": 1.94}, "neighbours": {"Al": "6 O (4 at 1.90 and 2 at 1.93 Å) [AlO₆ octahedron, angles 80 to 98°]", "Ta": "6 O (2 at 1.94, 2 at 1.98 and 2 at 2.03 Å) [TaO₆ octahedron, angles 79 to 98°]", "V": "6 O (2 at 1.91, 2 at 1.92 and 2 at 2.00 Å) [VO₆ octahedron, angles 79 to 100°]", "O1": "1 Al at 1.90 Å, 1 V at 1.92 Å and 1 Ta at 1.98 Å", "O2": "1 V at 1.91 Å, 1 Al at 1.93 Å and 1 Ta at 2.03 Å", "O3": "1 Al at 1.90 Å, 1 Ta at 1.94 Å and 1 V at 2.00 Å"}, "shortest_distances_of_other_pairs_Å": {"Al–V": 2.93, "Ta–V": 2.95, "Al–Ta": 3.0}, "lowest_mixture_of_other_formulas": [{"formula": "AlTaO4", "space_group": "Pbcn", "share_of_atoms": 0.667, "formation_energy_eV_per_atom": -3.307, "structure_is_from": "the Materials Project"}, {"formula": "VO2", "space_group": "P2_1/c", "share_of_atoms": 0.333, "formation_energy_eV_per_atom": -2.465, "structure_is_from": "our own calculations"}], "energy_above_that_mixture_meV_per_atom": 24}, "structure": {"cell": {"a": 4.528, "c": 8.878}, "sites": [["Al", "2a", 0, 0, 0], ["Ta", "2a", 0, 0, 0.3383], ["V", "2a", 0, 0, 0.67], ["O", "4c", 0.1907, 0.1907, 0.8363], ["O", "4c", 0.2019, 0.2019, 0.1619], ["O", "4c", 0.2039, 0.2039, 0.4996]], "relaxed_in": "r²SCAN+U (U = 1 eV on V)", "before_relaxation": {"source": "a calculated one from the Alexandria database", "space_group": "P4_2nm", "cell": {"a": 4.585, "c": 8.974}, "sites": [["Al", "2a", 0, 0, 0], ["Ta", "2a", 0, 0, 0.338], ["V", "2a", 0, 0, 0.6699], ["O", "4c", 0.191, 0.191, 0.8375], ["O", "4c", 0.1999, 0.1999, 0.1625], ["O", "4c", 0.2037, 0.2037, 0.499]]}}, "notes_on_the_results": {"notes": ["Through its 6 O, Al shares edges with 1 Ta and 1 V, and corners with 4 Ta and 4 V. Through its 6 O, Ta shares edges with 1 Al and 1 V, and corners with 4 Al and 4 V. Through its 6 O, V shares edges with 1 Al and 1 Ta, and corners with 4 Al and 4 Ta.", "Occupations of the d shells' natural orbitals, out of 1 for each spin, with U = 1 eV on V: V, majority 0.98, 0.35, 0.30, 0.23, 0.21 and minority 0.30, 0.29, 0.18, 0.17, 0.08.", "The electrons with a U may settle in several states, and this is the lowest that a search found in this cell.", "The band gap is indirect, from R to a point near k = (0.36, 0.36, 0.5). The least direct gap lies at R. Here k is in the reciprocal axes of the conventional cell."]}, "run_times": {"relaxation_and_ground_state": ["The learned potential PET-OMat, first guess at the structure, which DFT may not use (18 atoms): 9 s on 4 vCPUs (AMD EPYC).", "r²SCAN+U single point, 11 runs: from 9 s (18 atoms, 75 k-points, light settings) to 32 s (18 atoms, 192 k-points, spin-polarised) on 4 vCPUs (AMD EPYC), summing to 3.7 min.", "r²SCAN+U single point, 4 runs (spin-polarised): from 17 s to 20 s (both of those: 36 atoms, 32 k-points, light settings) on 16 vCPUs (AMD EPYC), summing to 74 s.", "r²SCAN+U search for the lowest filling of the orbitals, 2 runs (18 atoms, 18 k-points, spin-polarised, light settings): 16 to 80 s each on 4 vCPUs (AMD EPYC).", "r²SCAN+U relaxation (18 atoms, 75 k-points, spin-polarised, 6 steps): 16 s on 16 vCPUs (AMD EPYC).", "r²SCAN+U single point with band energies, 2 runs (18 atoms, 192 k-points, spin-polarised): 21 s (bands at 65 k-points) and 31 s (bands at 89 k-points) on 16 vCPUs (AMD EPYC).", "r²SCAN+U single point with band energies (18 atoms, 36 k-points, bands at 17 k-points, spin-polarised): 20 s on 4 vCPUs (AMD EPYC).", "r²SCAN+U+SOC single point with band energies (18 atoms, 36 k-points, bands at 17 k-points): 43 s on 16 vCPUs (AMD EPYC).", "Together these used 72 vCPU-minutes."]}}